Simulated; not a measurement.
{"formula": "HfNb5", "space_group": "Cmmm", "property": "optical response and colour of a metal", "method": {"name": "r²SCAN", "program": "dft", "known_error": "In our tests on 21 metals, its reflectance near 633 nm missed the measured one by 4 percentage points in the median, but by 19 to 28 in copper, TiN and AuAl₂, and in an earlier test by 38 in VN."}, "notes": ["The spectrum is that of independent particles, without local fields or spin–orbit coupling. The free electrons' damping isn't calculated, but taken as 0.1 eV. The transitions between bands are smeared by 0.1 eV, and their lifetimes, which would smooth peaks and dips, are left out.", "A reflectance is a flat surface's at normal incidence, and the colour is that of its mirror reflection in daylight. They and ε are means over polarisations. The film is free-standing and has that mean ε, and the sunlight is AM1.5G. The sphere is far smaller than the wavelength, and a value for a range is a mean over photon energy.", "The lowest plasmon is taken as the first energy at which ε₁ rises through zero with an ε₂ under 2, or under 5 if that zero is sharp. The strongest peak of energy loss can lie far higher. Over 8 eV ε₁ often grazes zero, so the plasmon can be many eV wide, and another zero could have counted. Its energy hasn't been tested against measurement."], "structure": {"cell": {"a": 4.699, "b": 10.027, "c": 4.745}, "sites": [["Hf", "2a", 0, 0, 0], ["Nb", "2c", 0.5, 0, 0.5], ["Nb", "4i", 0, 0.3256, 0], ["Nb", "4j", 0, 0.1723, 0.5]], "relaxed_in": "r²SCAN", "starting_structure": "a calculated one from the Alexandria database"}, "values": {"unscreened_plasma_energy_of_free_electrons_eV": 6.37, "least_unscreened_plasma_energy_over_polarisations_eV": 5.25, "polarisation_of_plasmon_and_onset": "along c", "lowest_plasmon_eV": 10.17, "interband_onset_eV": null, "reflectance_percent": {"450 nm": 52, "550 nm": 51, "633 nm": 57, "650 nm": 59}, "permittivity_at_633_nm": {"ε1": -5.1, "ε2": 14}, "interband_ε2": {"0.5 eV": 107, "0.75 eV": 47, "1 eV": 36, "1.25 eV": 21, "1.5 eV": 16, "2 eV": 14, "3 eV": 17, "5 eV": 16}, "plasmonic_quality_−ε1/ε2_at_633_nm": 0.36, "colour_CIELAB": {"L*": 77, "a*": 4, "b*": 0, "C*": 4}, "sunlight_absorbed_by_an_opaque_piece_percent": 31, "daylight_through_a_10_nm_film_percent": 28, "width_of_hyperbolic_range_eV": 0.0, "absorption_of_a_small_sphere_in_water_um2_per_um3": {"400 to 700 nm": 15, "700 to 1350 nm": 3.6}, "mean_interband_ε2_from_800_to_2500_nm": 38}, "ground_state": {"method": "r²SCAN", "program": "dft", "energy_above_hull_meV_per_atom": 43, "magnetic_order": "none"}, "notes_on_the_results": {"notes": ["The free electrons' plasma energy is 6.37 eV (6.8 along a, 5.3 along b and 7.0 along c). The plasmon is given for light polarised along c, where the crystal conducts best. That polarisation's ε₁ first rises through zero at 2.33 eV, but with an ε₂ of 16 that is too damped to count as a plasmon. The lowest zero that is sharp, or has little loss, is the plasmon at 10.17 eV.", "Up to 8 eV, the mean ε₂ of the transitions between bands has local peaks of 18 at 2.8 eV and 20 at 4.6 eV. For light polarised along c, the ε₂ of the transitions between bands is already over 1 at 0.3 eV, the lowest energy that is looked at, so no onset is given. A clear window, in which it stays under 1 just above the plasmon, is looked for only where the plasmon lies under 5 eV.", "At 633 nm, depending on the polarisation, it reflects 54% along a, 61% along b and 56% along c, a contrast of 7 points.", "The absorption of a small sphere of it in water has no strong, clear peak between 0.5 and 5 eV, but rises to 30 μm² per μm³ by 5 eV. The sphere's plasmon needs ε₁ near −3.5 and a small ε₂.", "From 3.33 eV to 3.96 eV, ε₁ is negative for one polarisation and positive for another, and that is the widest of several such stretches. But to count as hyperbolic it has to be larger in size than ε₂ in both, and no such range is 0.05 eV wide. Within that stretch it comes nearest at 3.46 eV, where ε is −0.73 + 16i along a, 0.70 + 15i along b and −0.58 + 15i along c."]}, "run_times": {"this_property": ["r²SCAN single point with independent-particle optics (6 atoms, 640 k-points, 320-point k-mesh for the optics, 113 bands, k·p interpolation between the k-points): 65 s on 4 vCPUs (AMD EPYC)."]}}